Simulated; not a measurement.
{"formula": "Ca8AuAs5", "space_group": "I-4", "property": "refractive index and optical absorption", "method": {"name": "r²SCAN with spin–orbit coupling, by independent particles, with the shift that would give HSE06's gap without the coupling, and without excitons, local fields or phonons", "program": "dft", "known_error": "In our tests it missed 15 measured gaps of compounds of Tl, Pb or Bi by 0.4 eV on average, mostly too low, and eight refractive indices were 4% too high."}, "notes": ["Each transition is smeared by 0.1 eV, which limits how well an onset is placed.", "The onsets share the error of HSE06's gap. In our tests on 150 semiconductors to which it gave 1 to 4 eV, HSE06 missed the measured gap by 0.3 eV on average, and was up to about 1 eV too narrow in ionic ones.", "The remaining notes are on the crystal's structure and ground state.", "The gap in r²SCAN+rVV10 is typically 20 to 30% too narrow, by our tests.", "With spin–orbit coupling a gap in r²SCAN+rVV10 is usually too narrow, so it needn't be nearer the real one than the gap without."], "values": {"refractive_index_at_long_wavelengths": 3.2, "electronic_permittivity": 10.2, "refractive_index_at_589_nm": 3.85, "refractive_index_at_589_nm_by_polarisation": {"across c": 3.87, "along c": 3.83}, "birefringence_at_long_wavelengths": 0.101, "birefringence_at_589_nm": 0.04, "abbe_number": null, "onset_of_direct_absorption_at_1_per_μm_eV": 1.37, "onset_above_band_gap_eV": 0.23, "onset_of_direct_absorption_at_10_per_μm_eV": 1.71, "direct_absorption_at_589_nm_per_μm": 24, "efficiency_of_an_ideal_solar_cell_0.5_μm_thick_by_direct_absorption_percent": 26.0}, "structure": {"cell": {"a": 8.938, "c": 8.854}, "sites": [["Ca", "8g", 0.0729, 0.3324, 0.9462], ["Ca", "8g", 0.072, 0.1877, 0.3161], ["Au", "2a", 0, 0, 0], ["As", "2c", 0, 0.5, 0.25], ["As", "8g", 0.1342, 0.2514, 0.6315]], "relaxed_in": "r²SCAN+rVV10", "starting_structure": "a guess, made by putting other elements into another crystal's structure, and relaxing or resizing it with learned potentials"}, "ground_state": {"method": "r²SCAN+rVV10", "program": "dft", "energy_above_hull_meV_per_atom": 0, "magnetic_order": "none"}, "notes_on_the_results": {"notes": ["Every transition is moved up by 0.29 eV, which without the coupling would make the least direct gap 1.67 eV, as in HSE06. The coupling narrows r²SCAN's least direct gap by 0.30 eV, to 1.08 eV, which the shift makes 1.37 eV. It narrows r²SCAN's band gap by 0.31 eV, and the same change turns the 1.46 eV in HSE06 into 1.14 eV.", "The polarisations' onsets lie close together: their spread, from where one reaches 1 per μm to where all do, is 0.02 eV.", "Up to 8 eV, the mean ε₂, smoothed by 0.1 eV, has peaks of 11 at 2.4 eV, 12 at 3.3 eV and 8.1 at 5.4 eV.", "Light of 589 nm lies above the direct gap, so the index there is the real part of a complex one, which we haven't tested and which can change fast with the wavelength. The mean index doesn't rise from 656 nm to 486, where it is 3.97 and 3.33, so it has no Abbe number.", "Sunlight (AM1.5G) offers 42.7 mA/cm² above the band gap of 1.14 eV, of which a film 500 nm thick on a mirror, with no reflection at its front, absorbs 33.4 by direct transitions. With only the radiative loss of a perfect absorber with that gap, a film's efficiency would be 26.0%.", "Without the coupling, by the same functional and shift, absorption would reach 1 per μm at 1.67 eV, which is 0.21 eV above its band gap of 1.46 eV; at 589 nm the absorption would be 19 per μm and the index 4.09; a film's efficiency would be 24.9%."]}, "run_times": {"this_property": ["r²SCAN single point, 2 runs (14 atoms): 11 s (3×3×3 k-mesh) and 24 s (108 k-points) on 4 vCPUs (AMD EPYC).", "r²SCAN single point with band energies (14 atoms, 3×3×3 k-mesh, bands at 45 k-points): 11 s on 16 vCPUs (AMD EPYC).", "r²SCAN single point with band energies (14 atoms, 3×3×3 k-mesh, bands at 34 k-points): 29 s on 4 vCPUs (AMD EPYC).", "HSE06 single point with band energies (14 atoms, 45 k-points, bands at 7 k-points): 43 s on 16 vCPUs (AMD EPYC).", "r²SCAN+SOC single point with band energies (14 atoms, 3×3×3 k-mesh, with a search for the band edges over many further k-points): 16 s on 16 vCPUs (AMD EPYC).", "r²SCAN+SOC single point with independent-particle optics (14 atoms, 192 k-points, 1,536-point k-mesh for the optics, 384 bands): 17 min on 16 vCPUs (AMD EPYC).", "r²SCAN single point with independent-particle optics (14 atoms, 192 k-points, 1,536-point k-mesh for the optics, 192 bands): 2.0 min on 16 vCPUs (AMD EPYC).", "r²SCAN single point with independent-particle optics (14 atoms, 4×4×4 k-mesh, 192 bands, k·p interpolation between the k-points): 92 s on 4 vCPUs (AMD EPYC).", "Together these used 5.7 vCPU-hours."]}}